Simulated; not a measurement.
{"series": "Core levels after a step on several surfaces: WCl₅ binds at X–H and loses Cl as HCl", "what_changes": "the surface", "about": "These values are gathered from the members' own records, and the series may have further members that aren't given here. A pair of members is compared in the methods that have both. The methods disagree on it if two put it in opposite orders, each by more than any stated margin, and it's otherwise too close to tell if one is within that margin. Signs are counted likewise. A percentage is null where the mean size is within the margin. Agreement between methods doesn't show that they're right.", "quantities": [{"quantity": "W 4f7/2 binding energy from the clean face's vacuum level, in eV", "methods_and_checks": ["Plane-wave PAW DFT in VASP 6.6.1, as the difference of total energies with and without a core hole, corrected on a surface for the hole's periodic images. Each functional takes the same structure, which r²SCAN+rVV10 in our DFT code relaxed, mostly from a learned potential's proposal. Each element's binding energies are tied to one measured line, so the functionals' agreement on their size shows little, and it's their changes between members that test them. The runs have a frozen core, and on our test molecules r²SCAN's 2p shifts of Al, Si, P and S were on average 6 to 7% larger than all-electron PySCF's, by up to 0.6 eV, and some metals' were off by as large a share or more. A small shift whose initial- and final-state parts nearly cancel can be off by a larger one. A member with unlike atoms of an element gives the sort that its note names. Unless the quantity names an element, that atom can be of another element from one member to the next, as the one that binds comes first. Outside metals each face has its own zero, its vacuum level, so a change of binding energy between faces includes that of their potentials, and spectra wouldn't show it as it stands. Members can differ in their site and coverage, and their own records have the known errors."], "members": [{"member": "hydroxylated monoclinic HfO₂(-111), with 2.3 terminal OH and 2.3 bridging OH per nm²", "note": "4f7/2 of W in Cl4W, bonded to 4 Cl, and to 2 O of the surface; its own record has a doubt; its sort is unchecked against measurements", "r²SCAN": 39.61, "HSE06": 39.84, "PBEsol": 39.18}, {"member": "hydroxylated α-Al₂O₃(0001), with 15.3 bridging OH per nm²", "note": "4f7/2 of W in Cl4W, bonded to 4 Cl, and to O of the surface; its own record has a doubt; its sort is unchecked against measurements. Its energy was slow to settle, probably as electrons drifted into a level that the hole pulls down, so every functional's value may include some or all of that transfer.", "r²SCAN": 39.19, "HSE06": 39.46, "PBEsol": 38.77}, {"member": "α-cristobalite SiO₂(101) with 4.9 single silanols per nm²", "note": "4f7/2 of W in Cl4W, bonded to 4 Cl, and to O of the surface; its own record has a doubt; its sort is unchecked against measurements", "r²SCAN": 41.54, "HSE06": 41.84, "PBEsol": 41.04}, {"member": "β-Si₃N₄(0001) with 6.0 NH₂ and 6.0 NH per nm²", "note": "4f7/2 of W in Cl4W, bonded to 4 Cl, and to N of the surface; its own record has a doubt; its sort is unchecked against measurements", "r²SCAN": 37.36, "HSE06": 37.55, "PBEsol": 37.02}], "agreement": {"margin": 0.1, "all methods": {"on_each_member's_sign": {"agree": 4, "disagree": 0}, "on_each_pair's_order": {"agree": 6, "disagree": 0}}, "HSE06 against r²SCAN": {"on_each_member's_sign": {"agree": 4, "disagree": 0}, "on_each_pair's_order": {"agree": 6, "disagree": 0}, "mean_difference": 0.248, "mean_absolute_difference_as_percent_of_the_mean_size": 0.6, "mean_absolute_difference_in_changes_between_members_as_percent_of_their_mean_size": 2.9}, "PBEsol against r²SCAN": {"on_each_member's_sign": {"agree": 4, "disagree": 0}, "on_each_pair's_order": {"agree": 6, "disagree": 0}, "mean_difference": -0.422, "mean_absolute_difference_as_percent_of_the_mean_size": 1.1, "mean_absolute_difference_in_changes_between_members_as_percent_of_their_mean_size": 3.8}}}, {"quantity": "Cl 2p3/2 binding energy from the clean face's vacuum level, in eV", "methods_and_checks": ["Plane-wave PAW DFT in VASP 6.6.1, as the difference of total energies with and without a core hole, corrected on a surface for the hole's periodic images. Each functional takes the same structure, which r²SCAN+rVV10 in our DFT code relaxed, mostly from a learned potential's proposal. Each element's binding energies are tied to one measured line, so the functionals' agreement on their size shows little, and it's their changes between members that test them. The runs have a frozen core, and on our test molecules r²SCAN's 2p shifts of Al, Si, P and S were on average 6 to 7% larger than all-electron PySCF's, by up to 0.6 eV, and some metals' were off by as large a share or more. A small shift whose initial- and final-state parts nearly cancel can be off by a larger one. A member with unlike atoms of an element gives the sort that its note names. Unless the quantity names an element, that atom can be of another element from one member to the next, as the one that binds comes first. Outside metals each face has its own zero, its vacuum level, so a change of binding energy between faces includes that of their potentials, and spectra wouldn't show it as it stands. Members can differ in their site and coverage, and their own records have the known errors."], "members": [{"member": "hydroxylated monoclinic HfO₂(-111), with 2.3 terminal OH and 2.3 bridging OH per nm²", "note": "2p3/2 of Cl in Cl4W, bonded to W, and to Hf of the surface; the mean of 1 at 203.64 and 2 at 203.96 in r²SCAN; its own record has a doubt; its sort is unchecked against measurements", "r²SCAN": 203.86, "HSE06": 203.9, "PBEsol": 203.87}, {"member": "hydroxylated α-Al₂O₃(0001), with 15.3 bridging OH per nm²", "note": "2p3/2 of Cl in Cl4W, bonded to W; its sort is unchecked against measurements", "r²SCAN": 203.31, "HSE06": 203.34, "PBEsol": 203.36}, {"member": "α-cristobalite SiO₂(101) with 4.9 single silanols per nm²", "note": "2p3/2 of Cl in Cl4W, bonded to W; the mean of 2 at 204.90 and 2 at 205.63 in r²SCAN; its own record has a doubt; its sort is unchecked against measurements. At least one line's energy was slow to settle, probably as electrons drifted into a level that the hole pulls down, so every functional's value may include some or all of that transfer.", "r²SCAN": 205.26, "HSE06": 205.31, "PBEsol": 205.24}, {"member": "β-Si₃N₄(0001) with 6.0 NH₂ and 6.0 NH per nm²", "note": "2p3/2 of Cl in Cl4W, bonded to W; its own record has a doubt; its sort is unchecked against measurements", "r²SCAN": 202.0, "HSE06": 202.0, "PBEsol": 202.07}], "agreement": {"margin": 0.1, "all methods": {"on_each_member's_sign": {"agree": 4, "disagree": 0}, "on_each_pair's_order": {"agree": 6, "disagree": 0}}, "HSE06 against r²SCAN": {"on_each_member's_sign": {"agree": 4, "disagree": 0}, "on_each_pair's_order": {"agree": 6, "disagree": 0}, "mean_difference": 0.03, "mean_absolute_difference_as_percent_of_the_mean_size": 0.0, "mean_absolute_difference_in_changes_between_members_as_percent_of_their_mean_size": 1.5}, "PBEsol against r²SCAN": {"on_each_member's_sign": {"agree": 4, "disagree": 0}, "on_each_pair's_order": {"agree": 6, "disagree": 0}, "mean_difference": 0.0275, "mean_absolute_difference_as_percent_of_the_mean_size": 0.0, "mean_absolute_difference_in_changes_between_members_as_percent_of_their_mean_size": 3.0}}}, {"quantity": "shift from the substrate's own line, of a surface atom that the species has changed, in eV", "methods_and_checks": ["Plane-wave PAW DFT in VASP 6.6.1, as the difference of total energies with and without a core hole, corrected on a surface for the hole's periodic images. Each functional takes the same structure, which r²SCAN+rVV10 in our DFT code relaxed, mostly from a learned potential's proposal. Each element's binding energies are tied to one measured line, so the functionals' agreement on their size shows little, and it's their changes between members that test them. The runs have a frozen core, and on our test molecules r²SCAN's 2p shifts of Al, Si, P and S were on average 6 to 7% larger than all-electron PySCF's, by up to 0.6 eV, and some metals' were off by as large a share or more. A small shift whose initial- and final-state parts nearly cancel can be off by a larger one. A member with unlike atoms of an element gives the sort that its note names. Unless the quantity names an element, that atom can be of another element from one member to the next, as the one that binds comes first. Outside metals each face has its own zero, its vacuum level, so a change of binding energy between faces includes that of their potentials, and spectra wouldn't show it as it stands. Members can differ in their site and coverage, and their own records have the known errors."], "members": [{"member": "hydroxylated monoclinic HfO₂(-111), with 2.3 terminal OH and 2.3 bridging OH per nm²", "note": "4f7/2 of surface Hf bonded to 6 O, and to Cl of the species; its own record has a doubt; its sort is unchecked against measurements", "r²SCAN": 0.22, "HSE06": 0.32, "PBEsol": 0.11}, {"member": "hydroxylated α-Al₂O₃(0001), with 15.3 bridging OH per nm²", "note": "1s of surface O bonded to Al, and to W of the species; its sort is unchecked against measurements", "r²SCAN": 2.04, "HSE06": 2.09, "PBEsol": 1.99}, {"member": "α-cristobalite SiO₂(101) with 4.9 single silanols per nm²", "note": "1s of surface O bonded to Si, and to W of the species; its own record has a doubt; its sort is unchecked against measurements", "r²SCAN": 0.74, "HSE06": 0.78, "PBEsol": 0.75}, {"member": "β-Si₃N₄(0001) with 6.0 NH₂ and 6.0 NH per nm²", "note": "1s of surface N bonded to Si, and to W of the species; its own record has a doubt; its sort is unchecked against measurements", "r²SCAN": 0.51, "HSE06": 0.57, "PBEsol": 0.55}], "agreement": {"margin": 0.1, "all methods": {"on_each_member's_sign": {"agree": 4, "disagree": 0}, "on_each_pair's_order": {"agree": 6, "disagree": 0}}, "HSE06 against r²SCAN": {"on_each_member's_sign": {"agree": 4, "disagree": 0}, "on_each_pair's_order": {"agree": 6, "disagree": 0}, "mean_difference": 0.0625, "mean_absolute_difference_as_percent_of_the_mean_size": 7.1, "mean_absolute_difference_in_changes_between_members_as_percent_of_their_mean_size": 3.3}, "PBEsol against r²SCAN": {"on_each_member's_sign": {"agree": 4, "disagree": 0}, "on_each_pair's_order": {"agree": 6, "disagree": 0}, "mean_difference": -0.0275, "mean_absolute_difference_as_percent_of_the_mean_size": 6.0, "mean_absolute_difference_in_changes_between_members_as_percent_of_their_mean_size": 9.0}}}]}